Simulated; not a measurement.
{"formula": "La4SiAsTe2", "space_group": "P2/m", "property": "relaxed structure and formation energy", "method": {"name": "r²SCAN+rVV10", "program": "dft", "known_error": "On compounds with a large volume per atom in our tests, it missed measured formation enthalpies by 0.06 eV per atom and volumes by 1.7% on average. Its competing phases and elements may have used one too. Put on one zero, their energies agreed within 0.13 meV per atom in nine of ten, but about one magnetic run in fifty ended in another state."}, "notes": ["A learned potential took the relaxation's first steps, and DFT finished it. No distortion of lower symmetry was looked for, except any that an order of spins or orbitals brings, so the crystal may be unstable against one.", "The values with spin–orbit coupling rest on a further run, with no atom moved. All the others leave it out.", "The hull is built from a list of measured and predicted phases of these elements, in the same method. Most of those were relaxed by a learned potential and then loosely by DFT, which in a few left the potential's cell as it was.", "The states at the Fermi level are averaged over about 0.1 eV.", "A label such as La1 counts that element's sites, in the structure's order.", "Our list of phases has no other structure of this formula, so none was compared."], "structure": {"cell": {"a": 7.707, "b": 4.451, "c": 7.875, "beta": 108.97}, "sites": [["La", "2m", 0.2562, 0, 0.7763], ["La", "2n", 0.239, 0.5, 0.2243], ["Si", "1a", 0, 0, 0], ["As", "1e", 0.5, 0.5, 0], ["Te", "1f", 0, 0.5, 0.5], ["Te", "1g", 0.5, 0, 0.5]], "relaxed_in": "r²SCAN+rVV10", "before_relaxation": {"source": "a calculated one from the Alexandria database", "space_group": "P2/m", "cell": {"a": 7.725, "b": 4.459, "c": 7.881, "beta": 109.04}, "sites": [["La", "2m", 0.2557, 0, 0.7761], ["La", "2n", 0.239, 0.5, 0.2246], ["Si", "1a", 0, 0, 0], ["As", "1e", 0.5, 0.5, 0], ["Te", "1f", 0, 0.5, 0.5], ["Te", "1g", 0.5, 0, 0.5]]}}, "values": {"formation_energy_eV_per_atom": -1.653, "energy_above_hull_meV_per_atom": 0, "cohesive_energy_eV_per_atom": 5.38, "band_gap_eV": 0.0, "states_at_fermi_level_per_eV_per_atom": 0.31, "unenhanced_sommerfeld_coefficient_mJ_per_K2_per_mol_of_atoms": 0.72, "density_g_per_cm3": 5.94, "volume_Å3_per_atom": 31.94, "magnetic_order": "none", "formation_energy_with_spin_orbit_eV_per_atom": -1.652, "band_gap_with_spin_orbit_eV": 0.0, "states_at_fermi_level_with_spin_orbit_per_eV_per_atom": 0.31, "dimensions_of_bonding": 3, "is_polar": false, "nearest_neighbours_Å": {"La–Si": 3.04, "La–As": 3.07, "La–Te": 3.27}, "neighbours": {"La1": "1 Si at 3.04 Å, 2 As at 3.07 Å and 3 Te (2 at 3.29 and 1 at 3.31 Å)", "La2": "2 Si at 3.06 Å, 1 As at 3.08 Å and 3 Te (1 at 3.27 and 2 at 3.30 Å)", "Si": "6 La (2 at 3.04 and 4 at 3.06 Å) [octahedron, angles 87 to 93°]", "As": "6 La (4 at 3.07 and 2 at 3.08 Å)", "Te1": "6 La (2 at 3.27 and 4 at 3.29 Å)", "Te2": "6 La (4 at 3.30 and 2 at 3.31 Å)"}, "lowest_mixture_of_other_formulas": [{"formula": "La8SiAs3Te4", "space_group": "R-3m", "share_of_atoms": 0.667, "formation_energy_eV_per_atom": -1.783, "structure_is_from": "Alexandria"}, {"formula": "La3SiTe2", "space_group": "Fddd", "share_of_atoms": 0.25, "formation_energy_eV_per_atom": -1.576, "structure_is_from": "Alexandria"}, {"formula": "LaSi", "space_group": "Cmcm", "share_of_atoms": 0.083, "formation_energy_eV_per_atom": -0.824, "structure_is_from": "the Materials Project"}], "energy_above_that_mixture_meV_per_atom": -2}, "notes_on_the_results": {"notes": ["Through its 2 As and 3 Te, La1 shares edges with 8 La, and corners with 9 La (La–As/Te–La 85 to 180°). Through its 1 As and 3 Te, La2 shares edges with 5 La, and corners with 10 La (La–As/Te–La 85 to 180°). That count leaves out Si.", "The formation energy is relative to double hcp La, diamond Si, grey As and trigonal Te.", "The relaxed crystal is itself among the listed phases, one from Alexandria.", "No lower state came from starting with parallel spins."]}, "run_times": {"relaxation_and_ground_state": ["The learned potential PET-MAD, first guess at the structure, which DFT may not use (8 atoms): 17 s on 4 vCPUs (AMD EPYC).", "r²SCAN+rVV10 single point, 2 runs (8 atoms): 16 s (120 k-points, light settings) and 17 s (36 k-points, spin-polarised) on 4 vCPUs (AMD EPYC).", "r²SCAN+rVV10 single point, 3 runs (8 atoms): from 9 s (120 k-points, spin-polarised, light settings) to 14 s (336 k-points) on 16 vCPUs (AMD EPYC), summing to 34 s.", "r²SCAN+rVV10 relaxation (8 atoms, 144 k-points, 4 steps): 12 s on 16 vCPUs (AMD EPYC).", "r²SCAN+rVV10 single point with band energies (8 atoms, 168 k-points, bands at 265 k-points): 16 s on 16 vCPUs (AMD EPYC).", "r²SCAN+rVV10 single point with density of states (8 atoms, 80 k-points, 640-point k-mesh for the density of states): 15 s on 16 vCPUs (AMD EPYC).", "r²SCAN+rVV10+SOC single point with density of states (8 atoms, 80 k-points, 640-point k-mesh for the density of states): 45 s on 16 vCPUs (AMD EPYC).", "Together these used 36 vCPU-minutes."]}}